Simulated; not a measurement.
{"formula": "Ba3Bi2", "space_group": "R-3c", "property": "refractive index and optical absorption", "method": {"name": "r²SCAN with spin–orbit coupling, by independent particles, with the shift that would give HSE06's gap without the coupling, and without excitons, local fields or phonons", "program": "dft", "known_error": "In our tests it missed 15 measured gaps of compounds of Tl, Pb or Bi by 0.4 eV on average, mostly too low, and eight refractive indices were 4% too high."}, "notes": ["Each transition is smeared by 0.1 eV, which limits how well an onset is placed.", "The remaining notes are on the crystal's structure and ground state.", "The ground state's two gaps alone don't show whether spin–orbit coupling has inverted the bands.", "Without spin–orbit coupling, the gap in r²SCAN+rVV10 of a compound of Pb, Bi or Po can be far wider than the real one, as it is in PbTe and Bi₂Te₃.", "With spin–orbit coupling a gap in r²SCAN+rVV10 is usually too narrow, unless the bands are inverted, so it needn't be nearer the real one than the gap without."], "values": {"refractive_index_at_long_wavelengths": 2.93, "electronic_permittivity": 8.59, "refractive_index_at_589_nm": 3.03, "refractive_index_at_589_nm_by_polarisation": {"across c": 3.17, "along c": 2.76}, "birefringence_at_long_wavelengths": 0.145, "birefringence_at_589_nm": 0.411, "abbe_number": null, "onset_of_direct_absorption_at_1_per_μm_eV": 0.93, "onset_above_band_gap_eV": 0.14, "onset_of_direct_absorption_at_10_per_μm_eV": 1.52, "direct_absorption_at_589_nm_per_μm": 30, "efficiency_of_an_ideal_solar_cell_0.5_μm_thick_by_direct_absorption_percent": 23.2}, "structure": {"cell": {"a": 8.956, "c": 22.99}, "sites": [["Ba", "18e", 0.2909, 0, 0.25], ["Bi", "12c", 0, 0, 0.1431]], "relaxed_in": "r²SCAN+rVV10", "starting_structure": "a calculated one from the Alexandria database"}, "ground_state": {"method": "r²SCAN+rVV10", "program": "dft", "energy_above_hull_meV_per_atom": 108, "magnetic_order": "none"}, "notes_on_the_results": {"notes": ["Every transition is moved up by 0.10 eV, which without the coupling would make the least direct gap 1.18 eV, as in HSE06. The coupling narrows r²SCAN's least direct gap by 0.37 eV, to 0.71 eV, which the shift makes 0.81 eV. It narrows r²SCAN's band gap by 0.29 eV, and the same change turns the 1.08 eV in HSE06 into 0.79 eV.", "The polarisations' onsets lie close together: their spread, from where one reaches 1 per μm to where all do, is 0.03 eV.", "Up to 8 eV, the mean ε₂, smoothed by 0.1 eV, has peaks of 8.9 at 1.9 eV and 8.2 at 3.8 eV.", "Light of 589 nm lies above the direct gap, so the index there is the real part of a complex one, which we haven't tested and which can change fast with the wavelength. The mean index doesn't rise from 656 nm to 486, where it is 3.33 and 2.58, so it has no Abbe number.", "Sunlight (AM1.5G) offers 55.1 mA/cm² above the band gap of 0.79 eV, of which a film 500 nm thick on a mirror, with no reflection at its front, absorbs 49.9. With only the radiative loss of a perfect absorber with that gap, a film's efficiency would be 23.2%.", "Without the coupling, by the same functional and shift, absorption would reach 1 per μm at 1.23 eV, which is 0.15 eV above its band gap of 1.08 eV; at 589 nm the absorption would be 30 per μm and the index 3.54; a film's efficiency would be 27.5%.", "The remaining notes are on the crystal's structure and ground state.", "The crystal lies 108 meV per atom above another structure of this formula, one built by analogy with a form of Ba₃P₂, in space group I-42d."]}, "run_times": {"this_property": ["r²SCAN single point, 2 runs (10 atoms): 11 s (16 k-points) and 21 s (108 k-points) on 4 vCPUs (Intel Xeon).", "r²SCAN single point with band energies, 2 runs (10 atoms, 50 k-points): 25 s (bands at 17 k-points) and 37 s (bands at 32 k-points) on 4 vCPUs (Intel Xeon).", "HSE06 single point with band energies (10 atoms, 3×3×3 k-mesh, bands at 4 k-points): 38 s on 16 vCPUs (Intel Xeon).", "r²SCAN+SOC single point with band energies (10 atoms, 3×3×3 k-mesh, with a search for the band edges over many further k-points): 12 s on 16 vCPUs (Intel Xeon).", "r²SCAN+SOC single point with independent-particle optics (10 atoms, 50 k-points, 1,350-point k-mesh for the optics, 352 bands): 14 min on 16 vCPUs (Intel Xeon).", "r²SCAN single point with independent-particle optics (10 atoms, 50 k-points, 1,350-point k-mesh for the optics, 176 bands): 77 s on 16 vCPUs (Intel Xeon).", "r²SCAN single point with independent-particle optics (10 atoms, 4×4×4 k-mesh, 176 bands, k·p interpolation between the k-points): 95 s on 4 vCPUs (Intel Xeon).", "Together these used 4.4 vCPU-hours."]}}